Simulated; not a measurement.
{"formula": "SrPdIn3", "space_group": "I4mm", "property": "optical response and colour of a metal", "method": {"name": "r²SCAN", "program": "dft", "known_error": "In our tests on 21 metals, its reflectance near 633 nm missed the measured one by 4 percentage points in the median, but by 19 to 28 in copper, TiN and AuAl₂, and in an earlier test by 38 in VN."}, "notes": ["The spectrum is that of independent particles, without local fields or spin–orbit coupling. The free electrons' damping isn't calculated, but taken as 0.1 eV. The transitions between bands are smeared by 0.1 eV, and their lifetimes, which would smooth peaks and dips, are left out.", "A reflectance is a flat surface's at normal incidence, and the colour is that of its mirror reflection in daylight. They and ε are means over polarisations. The film is free-standing and has that mean ε, and the sunlight is AM1.5G. The sphere is far smaller than the wavelength, and a value for a range is a mean over photon energy. The dip is the lowest clear local minimum from 390 to 750 nm, and its place is only rough.", "The lowest plasmon is taken as the first energy at which ε₁ rises through zero with an ε₂ under 2, or under 5 if that zero is sharp. The strongest peak of energy loss can lie far higher. Over 8 eV ε₁ often grazes zero, so the plasmon can be many eV wide, and another zero could have counted. Its energy hasn't been tested against measurement."], "values": {"unscreened_plasma_energy_of_free_electrons_eV": 5.71, "least_unscreened_plasma_energy_over_polarisations_eV": 5.5, "polarisation_of_plasmon_and_onset": "none, as they are those of the mean ε", "lowest_plasmon_eV": 10.84, "interband_onset_eV": null, "reflectance_percent": {"450 nm": 49, "550 nm": 58, "633 nm": 71, "650 nm": 72}, "permittivity_at_633_nm": {"ε1": -13, "ε2": 11}, "dip_in_reflectance": {"wavelength_nm": 490, "reflectance_percent": 47}, "interband_ε2": {"0.5 eV": 33, "0.75 eV": 32, "1 eV": 30, "1.25 eV": 29, "1.5 eV": 26, "2 eV": 9.9, "3 eV": 11, "5 eV": 4.4}, "plasmonic_quality_−ε1/ε2_at_633_nm": 1.2, "colour_CIELAB": {"L*": 82, "a*": 8, "b*": 11, "C*": 13}, "sunlight_absorbed_by_an_opaque_piece_percent": 33, "daylight_through_a_10_nm_film_percent": 41, "width_of_hyperbolic_range_eV": 0.0, "absorption_of_a_small_sphere_in_water_um2_per_um3": {"400 to 700 nm": 23, "700 to 1350 nm": 4.4}, "mean_interband_ε2_from_800_to_2500_nm": 29}, "structure": {"cell": {"a": 4.643, "c": 11.933}, "sites": [["Sr", "2a", 0, 0, 0], ["Pd", "2a", 0, 0, 0.3814], ["In", "2a", 0, 0, 0.6029], ["In", "4b", 0, 0.5, 0.2631]], "relaxed_in": "r²SCAN", "starting_structure": "a calculated one from the Alexandria database"}, "ground_state": {"method": "r²SCAN", "program": "dft", "energy_above_hull_meV_per_atom": 27, "magnetic_order": "none"}, "notes_on_the_results": {"notes": ["The free electrons' plasma energy is 5.71 eV (5.8 across c and 5.5 along c). With the transitions between bands, the lowest plasmon lies at 10.84 eV, where the mean ε₁ rises through zero and ε₂, with the free electrons' part, is 0.63.", "Up to 8 eV, the mean ε₂ of the transitions between bands has a local peak of 11 at 3.0 eV. It is already over 1 at 0.3 eV, the lowest energy that is looked at, so no onset is given. A clear window, in which it stays under 1 just above the plasmon, is looked for only where the plasmon lies under 5 eV.", "At 633 nm, by axis, ε is −16 + 12i across c and −7.1 + 8.5i along c. Depending on the polarisation, it reflects 76% across c and 62% along c, a contrast of 14 points.", "Between 0.5 and 5 eV, a small sphere of it in water absorbs with its most prominent peak at 4.28 eV, where its cross-section for each volume is 100 μm² per μm³ and ε is −3.0 + 4.0i for the polarisation that absorbs most. The sphere's plasmon needs ε₁ near −3.5 and a small ε₂.", "From 2.30 eV to 2.73 eV, ε₁ is negative for one polarisation and positive for another. But to count as hyperbolic it has to be larger in size than ε₂ in both, and no such range is 0.05 eV wide. Within that stretch it comes nearest at 2.48 eV, where ε is −4.2 + 8.0i across c and 3.4 + 10i along c."]}, "run_times": {"this_property": ["r²SCAN single point with independent-particle optics (5 atoms, 512 k-points, 82 bands, k·p interpolation between the k-points): 98 s on 4 vCPUs (Intel Xeon)."]}}